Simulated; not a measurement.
{"formula": "Ca2NiCu", "space_group": "Amm2", "property": "optical response and colour of a metal", "method": {"name": "r²SCAN", "program": "dft", "known_error": "In our tests on 21 metals, its reflectance near 633 nm missed the measured one by 4 percentage points in the median, but by 19 to 28 in copper, TiN and AuAl₂, and in an earlier test by 38 in VN."}, "notes": ["The spectrum is that of independent particles, without local fields or spin–orbit coupling. The free electrons' damping isn't calculated, but taken as 0.1 eV. The transitions between bands are smeared by 0.1 eV, and their lifetimes, which would smooth peaks and dips, are left out.", "A reflectance is a flat surface's at normal incidence, and the colour is that of its mirror reflection in daylight. They and ε are means over polarisations. The film is free-standing and has that mean ε, and the sunlight is AM1.5G. The sphere is far smaller than the wavelength, and a value for a range is a mean over photon energy.", "r²SCAN puts the filled d bands of Cu too high, so any transitions from them begin too low, in a true metal by some tenths of an eV.", "The lowest plasmon is taken as the first energy at which ε₁ rises through zero with an ε₂ under 2, or under 5 if that zero is sharp. The strongest peak of energy loss can lie far higher."], "structure": {"cell": {"a": 4.098, "b": 4.137, "c": 10.613}, "sites": [["Ca", "2a", 0, 0, 0], ["Ca", "2b", 0.5, 0, 0.2831], ["Ni", "2a", 0, 0, 0.6963], ["Cu", "2b", 0.5, 0, 0.5855]], "relaxed_in": "r²SCAN", "starting_structure": "a calculated one from the Alexandria database"}, "values": {"unscreened_plasma_energy_of_free_electrons_eV": 3.92, "least_unscreened_plasma_energy_over_polarisations_eV": 2.83, "polarisation_of_plasmon_and_onset": "along a", "lowest_plasmon_eV": 7.11, "interband_onset_eV": null, "reflectance_percent": {"450 nm": 51, "550 nm": 56, "633 nm": 55, "650 nm": 54}, "permittivity_at_633_nm": {"ε1": -3.4, "ε2": 15}, "interband_ε2": {"0.5 eV": 37, "0.75 eV": 40, "1 eV": 24, "1.25 eV": 18, "1.5 eV": 17, "2 eV": 15, "3 eV": 8.6, "5 eV": 3.0}, "plasmonic_quality_−ε1/ε2_at_633_nm": 0.23, "colour_CIELAB": {"L*": 79, "a*": -1, "b*": 4, "C*": 4}, "sunlight_absorbed_by_an_opaque_piece_percent": 41, "daylight_through_a_10_nm_film_percent": 33, "width_of_hyperbolic_range_eV": 0.0, "absorption_of_a_small_sphere_in_water_um2_per_um3": {"400 to 700 nm": 24, "700 to 1350 nm": 7.1}, "mean_interband_ε2_from_800_to_2500_nm": 28}, "ground_state": {"method": "r²SCAN", "program": "dft", "energy_above_hull_meV_per_atom": 30, "magnetic_order": "none"}, "notes_on_the_results": {"notes": ["The free electrons' plasma energy is 3.92 eV (5.0 along a, 3.6 along b and 2.8 along c). The plasmon is given for light polarised along a, where the crystal conducts best. With the transitions between bands, the lowest plasmon lies at 7.11 eV, where that polarisation's ε₁ rises through zero and ε₂, with the free electrons' part, is 1.2. By axis, the lowest plasmons are: 7.11 eV along a, none under 8 eV along b and 7.04 eV (a zero at 0.37 eV is too damped) along c.", "Up to 8 eV, the mean ε₂ of the transitions between bands has a local peak of 43 at 0.6 eV. For light polarised along a, the ε₂ of the transitions between bands is already over 1 at 0.3 eV, the lowest energy that is looked at, so no onset is given. A clear window, in which it stays under 1 just above the plasmon, is looked for only where the plasmon lies under 5 eV.", "At 633 nm, by axis, ε is −9.3 + 14i along a, −1.6 + 13i along b and 0.57 + 16i along c. Depending on the polarisation, it reflects 64% along a, 50% along b and 50% along c, a contrast of 15 points by the unrounded values.", "Between 0.5 and 5 eV, a small sphere of it in water absorbs with its most prominent peak at 4.24 eV, where its cross-section for each volume is 127 μm² per μm³ and ε is −3.0 + 2.3i for the polarisation that absorbs most. The sphere's plasmon needs ε₁ near −3.5 and a small ε₂.", "From 7.05 eV to 8 eV, the highest that is looked at, ε₁ is negative for one polarisation and positive for another, and that is the widest of several such stretches. But to count as hyperbolic it has to be larger in size than ε₂ in both, and no such range is 0.05 eV wide. Within that stretch it comes nearest at 7.54 eV, where ε is 0.23 + 1.3i along a, −0.32 + 1.9i along b and −0.09 + 1.6i along c."]}, "run_times": {"this_property": ["r²SCAN single point with independent-particle optics (4 atoms, 672 k-points, 336-point k-mesh for the optics, 71 bands, k·p interpolation between the k-points): 82 s on 4 vCPUs (Intel Xeon)."]}}